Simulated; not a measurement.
{"step": "Cu(hfac)(cod)* → Cu(cod)* + hfac*", "abbreviations": {"cod": "1,5-cyclooctadiene, C8H12", "hfac": "hexafluoroacetylacetonate, C5HO2F6"}, "face": "η₂-CuAl(001)", "about": "Part of a network of reactions for the thermal atomic layer deposition of CuAl on itself. The slab was cut from the crystal at rev-vdW-DF2's lattice (a = 12.064, b = 4.085, c = 6.914 Å), and is 11.3 Å thick, with its lowest 70% of atoms held and Al and Cu outermost. That cell is monoclinic, with β = 124.9°. In rev-vdW-DF2 it had the lowest surface energy of 43 endings of 6 low-index faces that aren't polar, each in its smallest cell, at chemical potentials midway between those of the film's equilibria with its two neighbouring solids. In rev-vdW-DF2's tests of this slab with Cl, CO and an adatom, a finer k-mesh than the energies' moved an energy of adsorption by up to 0.02 eV (1.6%), a wider cell (where the site was the same) by 0.01 eV (1.1%), and more held layers by 0.05 eV (3.6%), where the percentages are of those energies' mean size. The film is taken to be this form of the crystal, though it may grow in another, or be amorphous.", "method": "Plane-wave PAW DFT in our DFT code. rev-vdW-DF2 made the structures and vibrations, from starts that learned potentials proposed, and r²SCAN+rVV10, optB88-vdW and RPBE are single points on those structures. optB88-vdW is close kin to rev-vdW-DF2, so their agreement shows little, and RPBE has no dispersion, so it binds large fragments too weakly. A star marks what is adsorbed. Each fragment is alone in its cell on a clean face, where a film that grows is crowded and rough. Energies are electronic, with no zero-point energy unless they say so. The slab is Al72Cu66, with its lowest 96 atoms held, in a cell of 1.48 nm² by 30 Å, with a dipole correction. Its k-mesh is 2×2 shifted for structures and 3×3 shifted for energies, which are extrapolated from a Gaussian smearing of 0.2 eV. Each energy had a search for lower electronic states. rev-vdW-DF2's also tested for a magnet, and the other methods have spin only where it found one. Wavenumbers are with the slab held still, so by the reduced mass the stretch of a bond to one of its atoms is too low, by up to about half where that atom is much the lighter. Reactants and products are each at their lowest found, and apart, from runs that aren't among those timed here. For a metal complex that any cycle doses, a whole silane, H2, O2, O3 and N2O, that is only among the forms in which it lands from the gas. Free molecules and solids were relaxed in rev-vdW-DF2 too, in cells and meshes of their own, and each method has one cutoff for them and the slab. Atoms count as bonded within 1.22 times the sum of their covalent radii plus 0.1 Å, and hollows of different stacking aren't told apart.", "search": "The learned potential PET-MAD began 32 scans, and refined the lowest, which it also tried at 24 other places. Another learned potential climbed from 32 copies of the lowest tops. DFT tried 2 of the lowest paths, and a lower one may exist. Moves between sites and conformers are taken to be faster than the step. One calculator jumped between all these structures, which is the likely cause of any warning on its trajectory's energy.", "known_errors": ["Against 15 barriers of small molecules on Ru, Rh, Ir and NiAl, derived from measurements (three are those of functionals that match molecular beams, one of them RPBE), the mean absolute error was 0.41 eV (46% of the mean size) in rev-vdW-DF2, 0.50 (55%) in r²SCAN+rVV10, 0.35 (39%) in optB88-vdW and 0.16 (18%) in RPBE. On average rev-vdW-DF2 put the 7 from the gas 0.56 eV (77%) too low, the 5 splittings on the surface 0.29 eV (31%) too low and the 3 recombinations 0.28 eV (22%) too high. In rev-vdW-DF2, 29 differences between them of over 0.2 eV (0.87 on average) were 58% off, and 86% had the right sign. So rev-vdW-DF2 missed our pass mark (0.2 eV and 25%, with differences under 50% off and 85% right in sign). RPBE met it. Trends between faces are barely tested. No measured case had a halogen, a precursor or a large ligand, or was on Mo or a silicide.", "In all 26 whole reactions that were checked against tabulated enthalpies (of metal halides, carbonyls and RuO₄), all four methods put the way from the gaseous precursor to the film too far uphill, by a mean 1.6 to 1.9 eV a molecule (47% to 57% of the mean size). Their spread doesn't show this error, and how it's shared among the steps is unknown.", "A random 162 steps were searched again on PET-MAD alone, about three times as hard and from another seed. In rev-vdW-DF2 its top was over 0.1 eV lower (about 14% of a typical barrier) in 24, and that much higher in 11. Only 10 of the lower ones were converged saddles that lead to the products, and those were at most 0.5 eV lower.", "As a test of the program alone, VASP made r²SCAN+rVV10 single points on the same structures for 1099 steps of smaller fragments without spin. Its barriers differed from our DFT code's by a mean 0.004 eV (0.6% of their mean size), and by at most 0.03."], "outcome": "On the lowest proposed path DFT found no saddle, and its start relaxed straight to the products. The top is no stationary point: DFT relaxed it with its reacting coordinates held where PET-MAD's path was highest, and with springs on any other bond within the adsorbate that was about to part. Its distances from the slab were held too, as a first relaxation slid away from that point or was otherwise unsound.", "reaction_energy_eV": {"rev-vdW-DF2": -0.78, "r²SCAN+rVV10": -0.73, "optB88-vdW": -0.65, "RPBE": -0.47, "range": "0.31 eV, 47% of their mean size (0.13 eV without RPBE)", "signs": "agree"}, "in_rev-vdW-DF2": {"apart": {"Cu(hfac)(cod)*": "Cu to 1 Al; O to 1 Al (×2); C to 1 Al", "Cu(cod)*": "Cu to 3 Al and 2 Cu; C to 1 Al (×2)", "hfac*": "O to 1 Al (×2); C to 1 Al"}, "along_the_path": {"top": {"eV_against_the_top_on_the_structures_mesh": 0.0, "parting_Cu1–O22_Å": 2.35, "bonded": "Cu to 2 Al and 1 Cu; O to 1 Al (×2); C to 1 Al; F to 1 Al"}, "after": {"eV_against_the_top_on_the_structures_mesh": -0.52, "parting_Cu1–O22_Å": 4.57, "bonded": "Cu to 2 Al and 2 Cu; O to 1 Al (×2); C to 1 Al"}}, "at_the_top": {"bonds_to_the_slab_Å": {"Cu1–Al(s)": [2.47, 2.94], "Cu1–Cu(s)": [2.5], "O22–Al(s)": [1.81], "C26–Al(s)": [2.13], "O27–Al(s)": [1.77], "F29–Al(s)": [2.18]}, "own_bonds_Å": {"C2–C4": 1.35, "C4–C6": 1.5, "C6–C9": 1.55, "Cu1–C12": 2.24, "C9–C12": 1.5, "Cu1–C14": 2.27, "C12–C14": 1.37, "C14–C16": 1.51, "C2–C19": 1.5, "C16–C19": 1.55, "O22–C23": 1.36, "C23–C24": 1.36, "C24–C26": 1.48, "C26–O27": 1.4, "C26–C28": 1.51, "C28–F29": 1.45, "C28–F30": 1.34, "C28–F31": 1.34, "C23–C32": 1.52, "C32–F33": 1.35, "C32–F34": 1.37, "C32–F35": 1.37}, "bader_charge_e": -2.37, "bader_charges_e": {"Cu1": 0.13, "C2": -0.1, "C4": -0.04, "C6": 0.05, "C9": 0.05, "C12": -0.1, "C14": -0.09, "C16": 0.04, "C19": 0.03, "O22": -1.34, "C23": 0.55, "C24": -0.04, "C26": 0.11, "O27": -1.32, "C28": 1.6, "F29": -0.69, "F30": -0.62, "F31": -0.64, "C32": 1.69, "F33": -0.64, "F34": -0.65, "F35": -0.63}, "work_function_eV": {"clean": 4.1, "with_it": 3.73}, "d_band_centre_of_the_bonded_atoms_when_clean_eV": -3.42, "largest_move_of_a_slab_atom_Å": 0.41, "wavenumbers_cm-1": "12 26 40 46 57 59 67 75 79 85 93 100 109 111 135 162 162 170 189 211 224 239 253 266 289 300 306 328 344 361 389 403 450 472 477 478 502 507 529 577 609 639 642 660 663 712 720 753 758 806 818 834 846 850 856 878 890 952 961 977 984 987 1009 1011 1023 1057 1081 1094 1113 1149 1150 1167 1175 1177 1220 1226 1235 1250 1288 1295 1319 1324 1336 1374 1387 1407 1421 1437 1465 1566 1596 1600 2858 2902 2913 2941 2967 2968 2979 2983 3004 3008 3028 3078 3095", "structure_Å": "Cu1 0.00 0.00 1.64; C2 1.03 -2.05 2.80; H3 1.61 -2.44 1.95; C4 1.58 -1.06 3.53; H5 2.53 -0.63 3.19; C6 1.02 -0.56 4.83; H7 1.85 -0.25 5.48; H8 0.50 -1.38 5.34; C9 0.07 0.65 4.67; H10 0.66 1.55 4.48; H11 -0.44 0.82 5.63; C12 -0.97 0.53 3.59; H13 -1.35 1.50 3.23; C14 -1.60 -0.60 3.14; H15 -2.45 -0.44 2.48; C16 -1.42 -2.00 3.67; H17 -2.34 -2.57 3.42; H18 -1.39 -1.96 4.77; C19 -0.21 -2.82 3.15; H20 0.04 -3.60 3.90; H21 -0.53 -3.39 2.25; O22 1.82 1.46 1.91; C23 2.13 2.58 2.63; C24 1.46 3.75 2.68; H25 1.92 4.53 3.29; C26 0.20 4.11 1.98; O27 -0.63 3.02 1.71; C28 -0.57 5.13 2.77; F29 -1.68 5.71 2.03; F30 -1.19 4.65 3.87; F31 0.16 6.20 3.14; C32 3.40 2.42 3.45; F33 3.86 3.58 3.95; F34 4.42 1.87 2.72; F35 3.22 1.56 4.50; Al(s) -1.10 2.29 0.17; Al(s) 0.10 -1.75 -0.10; Cu(s) -1.88 -0.20 0.00; Al(s) 2.39 1.25 0.20; Al(s) 0.99 4.98 0.20; Al(s) -2.42 5.96 0.00"}}, "notes": ["Cu(hfac)(cod)* is taken as it lands from the gas, with no full bond from its Cu to the slab. A form with one may be much lower, and may be the one in which it lands on another face.", "Whatever has over nine atoms other than H is in a wider cell than the rest. Each energy is taken against its own cell's clean slab.", "Another path has a saddle in rev-vdW-DF2, at +0.57 eV from this top.", "In rev-vdW-DF2, r²SCAN+rVV10, optB88-vdW the top lies below the reactants or the products, so the barrier is at least the rise to the higher of those."], "doubts": ["Some of these results are doubtful; see the notes after them."], "notes_on_the_results": {"doubts": ["On PET-MAD the molecule broke as it landed in 25 of 112 tries, so it probably also has a faster way to split than this one."]}, "run_times": ["a search for a fragment's poses with the learned potential PET-MAD (173 atoms): 3,323 s on 16 vCPUs (Intel Xeon).", "a search for a step's saddles with the learned potential PET-MAD (173 atoms): 3,006 s on 16 vCPUs (AMD EPYC).", "rev-vdW-DF2 search for a saddle and its ends in our DFT code, with the learned potential PET-MAD choosing the steps, 2 runs (173 atoms): 2,193 to 3,903 s each on 16 vCPUs (AMD EPYC, Intel Xeon).", "rev-vdW-DF2 relaxation of a slab in our DFT code (138 atoms): 83 s on 16 vCPUs (AMD EPYC).", "rev-vdW-DF2 single point on a slab in our DFT code, with a search for lower electronic states, 2 runs (138 atoms): 58 to 892 s each on 16 vCPUs (AMD EPYC, Intel Xeon).", "r²SCAN+rVV10 single point on a slab in our DFT code, with a search for lower electronic states, 2 runs (138 to 173 atoms): 311 to 1,137 s each on 16 vCPUs (AMD EPYC, Intel Xeon).", "optB88-vdW single point on a slab in our DFT code, with a search for lower electronic states, 2 runs (138 to 173 atoms): 197 to 238 s each on 16 vCPUs (Intel Xeon).", "RPBE single point on a slab in our DFT code, with a search for lower electronic states, 2 runs (138 to 173 atoms): 166 to 227 s each on 16 vCPUs (Intel Xeon).", "searches for saddles and their ends with a learned potential, and not DFT (173 atoms): 36 s on one shared H100.", "rev-vdW-DF2 relaxation of a held top in our DFT code, with the learned potential PET-MAD choosing the steps (173 atoms): 206 s on 16 vCPUs (Intel Xeon).", "a run of our DFT code that needed more memory (173 atoms): 883 s on 16 vCPUs (AMD EPYC).", "rev-vdW-DF2 single point on a slab in our DFT code, with a search for lower electronic states (173 atoms): 424 s on 32 vCPUs (AMD EPYC).", "rev-vdW-DF2 force constants of an adsorbate by finite differences in our DFT code, 6 runs (173 atoms): 1,320 to 1,997 s each on 16 vCPUs (AMD EPYC, Intel Xeon)."]}